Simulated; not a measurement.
{"formula": "CuGaS2", "space_group": "I-42d", "property": "the optical frequencies, with the atoms that move in each", "method": {"name": "lattice dynamics at Γ, starting from the crystal as relaxed in HSE06+D3", "program": "our DFT code", "run_in": "HSE06+D3", "as_run": ["Our DFT code calculated the vibrations at Γ by perturbation theory in HSE06+D3, for the relaxed crystal. The force constants come from a coarser k-mesh than usual, and are corrected by the change that r²SCAN shows between the two."], "in_general": "The harmonic frequencies at the zone centre of the primitive cell are calculated in the ground state's own method and magnetic order, for a metal or an insulator. They leave out the longitudinal shift, anharmonicity and the rest of the zone, so they can't show that a crystal is stable. Against 15 or more crystals' measurements, r²SCAN's and HSE06's highest frequency was typically 2 or 3% off, more if soft. Our DFT code gives the force constants, or VASP the forces on displaced atoms, from which our own scripts take them. The scripts impose the crystal's symmetry and the acoustic sum rule, and find the modes."}, "notes": ["Our DFT code calculated the vibrations at Γ by perturbation theory in HSE06+D3, for the relaxed crystal. The force constants come from a coarser k-mesh than usual, and are corrected by the change that r²SCAN shows between the two."], "structure": {"cell": {"a": 5.287, "c": 10.409}, "sites": [["Cu", "4a", 0, 0, 0], ["Ga", "4b", 0, 0, 0.5], ["S", "8d", 0.253, 0.25, 0.125]], "relaxed_in": "HSE06+D3", "starting_structure": "a measured one from the Crystallography Open Database"}, "values": {"lowest_optical_vibration_at_Γ_in_cm⁻¹": 80, "highest_vibration_at_Γ_without_the_longitudinal_shift_in_cm⁻¹": 385}, "notes_on_the_results": {"notes": ["Optical vibrations at Γ in cm⁻¹, each with the element that has the largest share of its kinetic energy: 80 (×2, 72% Cu), 102 (50% Cu), 107 (75% Cu), 123 (×2, 57% Ga), 180 (×2, 49% Cu), 211 (65% Ga), 271 (74% S), 282 (×2, 78% S), 305 (100% S), 328 (100% S), 349 (×2, 66% S), 375 (100% S), 377 (80% S), 380 (×2, 81% S), 385 (82% S). In a polar crystal these are the transverse frequencies.", "Each element's frequency in cm⁻¹, if one of its atoms moved in every primitive cell, all in step, with the other atoms held, as a root mean square over sites and directions: Cu 142, Ga 216 and S 312. The root mean square of all the frequencies at Γ, with the three acoustic ones as zero, is 256 cm⁻¹."]}, "run_times": {"this_calculation": ["Our DFT code, HSE06+D3 DFPT Γ-point phonons with their ground state (8 atoms, 32 k-points): 5.9 min on 16 vCPUs (Intel Xeon).", "Our DFT code, r²SCAN DFPT Γ-point phonons with their ground state (8 atoms, 32 k-points): 1.7 min on 4 vCPUs (Intel Xeon).", "Our DFT code, r²SCAN DFPT Γ-point phonons with their ground state (8 atoms, 147 k-points): 53 s on 16 vCPUs (AMD EPYC).", "Together these used 1.9 vCPU-hours."]}}